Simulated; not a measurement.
{"formula": "Eu2FeH6", "space_group": "Fm-3m", "property": "lattice thermal conductivity", "of": {"temperature_K": 600}, "method": {"name": "the phonons' Boltzmann equation with three-phonon, four-phonon and isotope scattering but none by spins, and wave-like tunnelling between branches, on forces from r²SCAN", "program": "The DFT code, phono3py 4.13 and FourPhonon 1.3, with our own scripts for the force constants", "known_error": "In our tests near 300 K, some in PBEsol, crystals that were too anharmonic for this method or had imaginary modes came out at 0.3 to 4 times the measured value."}, "notes": ["The crystal is taken as perfectly ordered, and any mixing of its elements on one kind of site, as in a solid solution, would usually lower the conductivity, and greatly if their masses differ widely.", "The forces are those of the ferromagnetic state that was calculated, at 0 K. Heat that the spins carry is left out, and so is their scattering of phonons. That scattering would lower the lattice's part, above all where the spins are disordered. In our test at 300 K, MnF₂, MnO and MnTe, and NiO and Fe₂O₃ with a U, came out at 0.7 to 1.4 times their measured conductivities, but Cr₂O₃ at 3.4 times.", "Wavevectors q are in the reciprocal axes of the conventional cell.", "The remaining notes are on the crystal's structure and ground state.", "r²SCAN can make the volume of a compound of divalent Eu 5% too small.", "r²SCAN puts europium's filled 4f states too high, so the real gap may be much wider than r²SCAN's.", "r²SCAN can choose the wrong magnetic order, or give one to a crystal that really has none."], "caution": "Some of these results are doubtful; see the notes after them.", "structure": {"cell": {"a": 7.264}, "sites": [["Eu", "8c", 0.25, 0.25, 0.25], ["Fe", "4a", 0, 0, 0], ["H", "24e", 0.2225, 0, 0]], "relaxed_in": "r²SCAN", "starting_structure": "a calculated one from the Materials Project"}, "values": {"conductivity_W_per_m_K": null}, "ground_state": {"method": "r²SCAN", "program": "dft", "energy_above_hull_meV_per_atom": 0, "magnetic_order": "ferromagnetic"}, "notes_on_the_results": {"notes": ["The conductivity isn't settled, since at 600 K the calculated widths of its phonons are on average 13.6% of their frequencies, and we trust this perturbation theory only up to 8%. Without four-phonon scattering, whose calculated rates are unsure once they are so high, the mean width would be 7.1%. The fitted force constants give no imaginary phonon.", "The solution itself came to 4.97 W/(m K), as a mean over directions. That and the figures below may be far off, and count as no values. In our tests, crystals that were too anharmonic mostly came out at 0.4 to 0.9 times their measured conductivities, but CuI at 4 times. The force constants were fitted to the forces in 56 randomly displaced supercells, without the long-range forces of Born charges, for which the crystal's gap in r²SCAN is too narrow.", "The heat capacity is 2.84 MJ/(m³ K). In displacements as large as classical thermal motion's, the cubic forces are 28% of the harmonic ones. The strongest bonds set that figure, which says little of a loosely held atom. Over all the modes, most of which carry little heat, the phonons' widths are on average 13.6% of their frequencies, and would be 7.1% without four-phonon scattering. Four-phonon collisions make 20% of the scattering of those that carry the heat.", "Half of the heat is carried by phonons below 56 cm⁻¹, and nine tenths below 97, in a spectrum that reaches 1644 and whose widest gap runs from 959 to 1466. Half is carried by free paths of over 35 nm, in modes that hold 1.1% of the heat capacity. Half is carried by phonons that are faster than 2.2 km/s, and half by those that live longer than 14 ps. These medians follow whichever modes still carry the heat, so more scattering can raise them.", "By frequency, in steps of 20 cm⁻¹ from zero, the shares of the heat are 11, 11, 39, 20, 12 and 4%, with 4% above 120. By branch, counted from the lowest at each wavevector, the first 6 carry 19, 38, 31, 5, 1 and 3%, and the other 21 together 3%.", "These are the 8 modes with the largest shares of the heat on this mesh of 1,331 wavevectors, each with its number of equivalent wavevectors, its frequency, speed and lifetime, and their joint share: branch 3 at q = (3/11, 1/11, 1/11), ×24, 56 cm⁻¹, 3.7 km/s, 24 ps, 7.1%; branch 2 at q = (3/11, 3/11, 1/11), ×24, 46 cm⁻¹, 2.4 km/s, 55 ps, 6.1%; branch 2 at q = (1/11, 1/11, 1/11), ×8, 18 cm⁻¹, 2.5 km/s, 70 ps, 4.3%; branch 1 at q = (1/11, 1/11, 1/11), ×8, 18 cm⁻¹, 2.5 km/s, 70 ps, 4.3%; branch 2 at q = (5/11, 3/11, 1/11), ×48, 59 cm⁻¹, 2.2 km/s, 23 ps, 4.0%; branch 3 at q = (2/11, 2/11, 0), ×12, 47 cm⁻¹, 3.6 km/s, 21 ps, 3.4%; branch 2 at q = (2/11, 2/11, 0), ×12, 31 cm⁻¹, 2.5 km/s, 35 ps, 2.7%; branch 2 at q = (4/11, 4/11, 2/11), ×24, 61 cm⁻¹, 2.1 km/s, 32 ps, 2.5%. The modes nearest Γ also stand for the longer waves that the mesh misses, so their shares, and those of the lowest frequencies, depend on the mesh. The four-phonon rates are sampled at random, so the lifetime and share of a mode that is scattered mostly that way can be far off.", "It would be 27% higher without four-phonon scattering, the same with one isotope of each element, and 2% lower by relaxation times, which treat every collision as resisting the flow. Tunnelling between modes gives 6% of it, or 0.30 W/(m K), which is left out of the shares of the heat above. Our own correction for the longest sound waves, which phono3py's mesh samples poorly, gives 8% of the conductivity. In grains of 100 nm, whose walls scatter every phonon, it is 3.49 W/(m K), or 70% as much. That includes 0.29 W/(m K) of tunnelling, which was calculated again with the walls' scattering added to the modes' widths. Of the heat in those grains, tunnelling aside, half is carried below 60 cm⁻¹ and nine tenths below 101, and the lowest three branches carry 83%. Tunnelling isn't calculated again for the mean values without four-phonon scattering and with one isotope of each element, but is held at 0.30 W/(m K).", "By the fitted force constants, the lowest optical mode at Γ is 106 cm⁻¹, with 100% of its kinetic energy on Eu; and the lowest mode of the waves that double the cell, at X, is 66 cm⁻¹, moving the atoms mostly along the wavevector, with 100% of its kinetic energy on Eu. A mode can be low because its atoms are heavy, so these shares needn't show which atom is held most loosely.", "At 600 K its phonons are strongly damped. Heat then also shifts their frequencies, which is left out, and can change the value by a third or more. Hydrogen's zero-point motion is large, and its effect on the force constants is left out. In our test, r²SCAN gave LiH 1.5 times its measured conductivity, and NaH 3 times a pressed pellet's.", "A separate calculation of its harmonic spectrum, by frozen waves, found no imaginary mode at its own wavevectors."]}, "run_times": {"this_property": ["Drawing of randomly displaced supercells: 1 s on 4 vCPUs (AMD EPYC).", "r²SCAN single point, 60 runs (spin-polarised): from 22 s (27 atoms, 60 k-points) to 1.8 min (45 atoms, 84 k-points) on 16 vCPUs, summing to 45 min.", "phono3py and FourPhonon, phonon Boltzmann transport with three-phonon scattering and randomly sampled four-phonon processes, after a fit of force constants to given forces (9 atoms, 1,331 three-phonon q-points): 67 s on 16 vCPUs (AMD EPYC).", "Together these used 12 vCPU-hours."]}}